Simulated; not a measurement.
{"formula": "Ni5Pt2", "space_group": "C2/c", "property": "orbital make-up of the electronic states", "method": {"name": "r²SCAN, with Löwdin's projections of the states", "program": "our DFT code", "known_error": "In our tests on 61 crystals, our DFT code and VASP agreed within 0.05 eV on a centre and 1 point on a share nine times in ten, but another choice of orbitals often changes a share by 10 to 60% of itself, and typically moves a centre by 0.1 eV, or by 0.3 for an early metal's d and 0.7 for a metal's p."}, "notes": ["Our DFT code projects the states on free atoms' orbitals, made orthogonal by Löwdin's method, and our own script averages over energy, so counts and shares are approximate.", "A shell's centre is the mean energy of the middle 80% of its filled states, over all its element's atoms, and its marks are the means around their 10% and 90% points. Its count includes its share of the bonds, so a formally empty shell has one too.", "Energies are from the Fermi level, and states are counted down to −12 eV. A shell may have gaps between its marks, so its centre is a mean and needn't be a level. Weight in a distant band can pull a mark far out, and the centre too.", "Densities of states are of both spins, and are converged to about 5%, except beside narrow peaks and in dips. Those at the Fermi level are averaged over about 0.1 eV, so beside a steep edge they take in its tail.", "The rest of the states lies in shells that aren't named, such as most elements' outer s, or in no orbital, as between the atoms. Most metals' empty p shells aren't projected on, so their neighbours' counts and shares take in part of that weight.", "These states are calculated without spin–orbit coupling, which would split Pt 5d.", "The remaining notes are on the crystal's structure and ground state.", "r²SCAN can give a metal moments that are too large, or that the real one lacks, and can choose the wrong order."], "values": {"filled_shells": {"Ni 3d": {"electrons_per_atom": 8.8, "centre_eV": -2.14, "lower_mark_eV": -4.4, "upper_mark_eV": -0.6}, "Pt 5d": {"electrons_per_atom": 9.0, "centre_eV": -3.9, "lower_mark_eV": -5.9, "upper_mark_eV": -1.0}}, "states_at_the_fermi_level_per_eV_per_atom": 1.03, "mean_states_per_eV_per_atom_in_ranges_from_the_fermi_level": {"−1.5 to 0 eV": 1.78, "−0.3 to 0 eV": 1.27, "0 to 0.3 eV": 1.0, "0 to 1.5 eV": 0.66}, "shares_at_the_fermi_level_percent": {"Ni 3d": 78, "Pt 5d": 14, "the rest": 9}, "states_at_the_fermi_level_per_eV_per_atom_of_its_element": {"Ni 3d": 1.12, "Pt 5d": 0.5}}, "structure": {"cell": {"a": 11.55, "b": 4.4, "c": 6.69, "beta": 92.36}, "sites": [["Ni", "4e", 0, 0.1723, 0.25], ["Ni", "8f", 0.1496, 0.169, 0.9605], ["Ni", "8f", 0.2156, 0.3291, 0.315], ["Pt", "8f", 0.0779, 0.3231, 0.6042]], "relaxed_in": "r²SCAN", "starting_structure": "a calculated one from the Alexandria database"}, "ground_state": {"method": "r²SCAN", "program": "our DFT code", "energy_above_hull_meV_per_atom": 54, "magnetic_order": "ferromagnetic"}, "notes_on_the_results": {"notes": ["Within 1.5 eV of the Fermi level the density of states, per eV and atom and averaged over about 0.1 eV, is highest (2.42) at −1.20 eV. Within 1.5 eV of the Fermi level it is lowest (0.30) at the upper end of that range.", "The remaining notes are on the crystal's structure and ground state.", "Another structure of this formula, one from Alexandria in space group C2/m, lies 37 meV per atom below the crystal."]}, "run_times": {"this_property": ["Our DFT code, r²SCAN single point with density of states (14 atoms, 486 k-points, 2,560-point k-mesh for the density of states, spin-polarised): 5.0 min on 16 vCPUs (AMD EPYC)."]}}